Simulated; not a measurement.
{"formula": "Fe2O3", "space_group": "R-3c", "property": "a calculation that gave no result", "of": {"calculation": "a search for hops in a learned potential", "settings": {"ion": "O", "by": "interstitial"}}, "method": {"name": "a search for hops in a learned potential, for the crystal as relaxed in r²SCAN+U (U = 2.5 eV on Fe)", "program": "UPET 0.3.1, and the DFT code"}, "notes": ["The remaining notes are on the crystal's structure and ground state.", "In our tests on oxides, the gap in r²SCAN with a U missed measured ones by 0.5 eV on average, and was about as often too wide as too narrow.", "r²SCAN+U can choose the wrong magnetic order, or give one to a crystal that really has none."], "structure": {"cell": {"a": 5.048, "c": 13.785}, "sites": [["Fe", "12c", 0, 0, 0.145], ["O", "18e", 0.3055, 0, 0.25]], "relaxed_in": "r²SCAN+U (U = 2.5 eV on Fe)", "starting_structure": "a measured one from the Crystallography Open Database"}, "ground_state": {"method": "r²SCAN+U", "program": "dft", "energy_above_hull_meV_per_atom": 0, "magnetic_order": "antiferromagnetic"}, "notes_on_the_results": {"notes": ["No barrier is given for interstitial O, since the learned potential PET-OMat lets the extra O bond to another, as a neutral atom would and an ion wouldn't, so it may have missed the ion's own hops. So DFT had no sound path to calculate. The search ran in the learned potential PET-OMat, in a supercell of 80 atoms that repeats every 10.1 Å, with the crystal's lattice held. The interstitial and its saddles were then relaxed again in a cell of 320 atoms (14.8 Å), whose energies are given. The potential has no notion of charge. The interstitial can rest in several forms. Form A is a pair of O atoms 1.48 Å apart that share one O site. Form B, which is 0.37 eV higher, is at (0.23, 0.17, 0.45), with 2 Fe at 1.89 to 2.08 Å and 1 O at 1.44 Å. Energies are counted from the interstitial's lowest form. The interstitial's lowest hops are one from form A to form B, of 0.76 Å, with its saddle at 0.39 eV; one from form B to form B, in which 2 atoms move together, by 0.95 and 0.95 Å, at 0.39 eV; one from form A to form A, in which 3 atoms move together, by 1.69, 0.76 and 0.76 Å, at 0.87 eV in the smaller cell; one from form B to form B, in which 2 atoms move together, by 2.73 and 0.95 Å, at 1.10 eV; one from form B to form B, in which 2 atoms move, but not in step, by 2.23 and 0.95 Å, at 1.12 eV. A saddle that is given only for the smaller cell couldn't be followed into the larger. Of 6 candidate hops, 5 were followed to a saddle. As the potential relaxes them, without DFT, the hops that it followed to a saddle cross the crystal in all three directions at 0.87 eV. That figure doesn't count as a value. Every barrier, place, length and energy here, but the perfect crystal's, comes from structures that the learned potential relaxed and DFT didn't. In the supercell the potential has 0.87 eV for the saddle that limits its own easiest path, and on the same structures, with no atom moved, a second potential, MACE-MPA-0, has 0.66 eV."]}, "run_times": {"this_calculation": ["The learned potential PET-OMat, relaxations and nudged elastic bands for an interstitial's hops, then single points of the smaller cell in MACE-MPA-0 (81 atoms, at least 5 paths, minima and saddles relaxed again with 321 atoms): 17 min on 16 vCPUs (AMD EPYC)."]}}